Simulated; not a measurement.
{"formula": "NaZnSbS3", "space_group": "P2_1/m", "property": "spin–orbit splittings at the band edges", "method": {"name": "r²SCAN with spin–orbit coupling", "program": "dft", "known_error": "In our tests on 11 semiconductors with no atom heavier than tellurium, r²SCAN's split-off energies were typically 5% under the measured ones (in Carrier and Wei, arXiv:cond-mat/0403409), while its gaps are usually too narrow, and its spin splittings have had only one test against measurement (Sakano et al., arXiv:1205.3005)."}, "notes": ["The bands, and so the gap, were made self-consistent with spin–orbit coupling, with no atom moved.", "The crystal has an inversion, which with time reversal keeps every level twofold, so no band's spins are split.", "Coordinates of k are in the reciprocal axes of the conventional cell.", "The remaining notes are on the crystal's structure and ground state.", "The gap in r²SCAN+rVV10 is typically 20 to 30% too narrow, by our tests."], "values": {"r²SCAN_gap_without_the_coupling_eV": 1.94, "r²SCAN_gap_with_the_coupling_eV": 1.89, "valence_top_at": "near k = (0, 0.12, 0.5)", "conduction_bottom_at": "zone-boundary point k = (0.5, 0, −0.5)", "valence_spin_splitting_meV": 0, "valence_spin_splitting_coefficient_α_eV_Å": 0, "conduction_spin_splitting_meV": 0, "conduction_spin_splitting_coefficient_α_eV_Å": 0}, "structure": {"cell": {"a": 7.812, "b": 3.847, "c": 10.318, "beta": 98.09}, "sites": [["Na", "2e", 0.2537, 0.25, 0.2503], ["Zn", "2e", 0.6098, 0.25, 0.0888], ["Sb", "2e", 0.1487, 0.25, 0.6431], ["S", "2e", 0.5452, 0.25, 0.8582], ["S", "2e", 0.8396, 0.25, 0.5666], ["S", "2e", 0.8936, 0.25, 0.1874]], "relaxed_in": "r²SCAN+rVV10", "starting_structure": "a calculated one from the Alexandria database"}, "ground_state": {"method": "r²SCAN+rVV10", "program": "dft", "energy_above_hull_meV_per_atom": 97, "magnetic_order": "none"}, "notes_on_the_results": {"notes": ["Without the coupling, neither edge is a threefold level that lies clear of the other bands, so no split-off energy is given."]}, "run_times": {"this_property": ["r²SCAN single point, 2 runs (12 atoms): 9 s (30 k-points) and 19 s (120 k-points) on 4 vCPUs (Intel Xeon).", "r²SCAN single point with band energies (12 atoms, 30 k-points, bands at 87 k-points): 15 s on 16 vCPUs (Intel Xeon).", "r²SCAN single point with band energies, 2 runs (12 atoms, 30 k-points): 8 s (bands at 10 k-points) and 13 s (bands at 40 k-points) on 4 vCPUs (Intel Xeon).", "r²SCAN+SOC single point with band energies (12 atoms, 30 k-points, with a search for the band edges over many further k-points): 9 s on 16 vCPUs (AMD EPYC).", "Together these used 9.7 vCPU-minutes."]}}